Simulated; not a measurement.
{"formula": "Cr2Ni3Rh3", "space_group": "Pmmm", "property": "magnetocrystalline anisotropy and orbital moments", "method": {"name": "r²SCAN with spin–orbit coupling, in the projected form, by second variation, summed by tetrahedra", "program": "dft", "known_error": "On 20 ferromagnetic metals in our tests, given their measured structures and orders, it had the measured easy direction for 16 and the anisotropy constant within a factor of two for 10, but another order can reverse its sign. r²SCAN has no unique form for spins that can tilt. On 60 random magnets with small cells, in the DFT code but with smearing, older PAW data and coarser k-meshes, the spin–orbit part in its multicollinear form, which we trust less, differed from the projected form's by a median of 21%, and had the other sign for 6. In the projected form, second variation came within 10% of self-consistent runs for 56 of the 58 of those that had both."}, "notes": ["The anisotropy field is 2K/M, the magnetic hardness is √(K/μ₀M²), and the bound on the energy product is for a coercivity as large as that field.", "The anisotropy is for 0 K, and includes the dipolar energy. We haven't tested the orbital moments against measurements.", "The remaining notes are on the crystal's structure and ground state.", "r²SCAN puts the magnetic metals Cr, Fe and Co too low in energy beside many of their compounds, so one that has been made can seem unstable, most of all where that element is among its competing phases.", "r²SCAN can give a metal moments that are too large, or that the real one lacks, and can choose the wrong order."], "values": {"anisotropy_constant_MJ_per_m3": 0.68, "anisotropy_energy_meV_per_magnetic_atom": 0.084, "easy_axis": "c", "hard_axis": "a", "direction_is_clear_of_the_k_point_error": true, "anisotropy_field_T": 7.5, "magnetic_hardness_parameter": 4.04, "bound_on_the_energy_product_kJ_per_m3": 10, "spin_magnetisation_T": 0.23, "orbital_moments_μB": {"spins along c": {"Cr": -0.004, "Ni1": 0.046, "Ni2": 0.056, "Rh1": 0.052, "Rh2": 0.058, "Rh3": 0.054}, "spins along b": {"Cr": 0.003, "Ni1": 0.046, "Ni2": 0.05, "Rh1": 0.053, "Rh2": 0.062, "Rh3": 0.058}}}, "structure": {"cell": {"a": 3.695, "b": 3.735, "c": 7.209}, "sites": [["Cr", "2q", 0, 0, 0.2469], ["Ni", "1e", 0, 0.5, 0], ["Ni", "2t", 0.5, 0.5, 0.2466], ["Rh", "1b", 0.5, 0, 0], ["Rh", "1d", 0.5, 0, 0.5], ["Rh", "1g", 0, 0.5, 0.5]], "relaxed_in": "r²SCAN", "starting_structure": "a calculated one from the Alexandria database"}, "ground_state": {"method": "r²SCAN", "program": "dft", "energy_above_hull_meV_per_atom": 32, "magnetic_order": "ferrimagnetic"}, "notes_on_the_results": {"notes": ["In the calculated order, spins are parallel out to 2.56 Å, and opposed in all of the Cr–Ni1 pairs at 2.58 Å and in all of the Cr–Ni2 pairs at 2.63 Å. An element's sites are numbered as they come in the structure. The real crystal's pattern can be another.", "Spin–orbit coupling is added to the collinear state by second variation. In r²SCAN the spin moments within atomic spheres are Cr 2.66, Ni1 −0.58, Ni2 −0.78, Rh1 −0.48, Rh2 −0.60, Rh3 −0.66 μB. The magnetic atoms are taken to be those of Cr, Ni1 and Ni2.", "The easiest direction is c. Spins along b cost 0.084 meV per magnetic atom more, and along a, the hardest, 0.102. The barrier between the first two is K = 0.68 MJ/m³, to within about 0.05 from the k-points and how they are summed.", "In meV per magnetic atom, the energy along b less that along c is made of +0.074 from spin–orbit coupling in second variation with smearing, +0.005 from removing the smearing and +0.005 from the dipolar fields between the atoms (without a sample's shape). Half the change in each element's spin–orbit energy is Cr +0.040, Ni +0.010, Rh +0.026. That splits what two elements cause together equally between them, and would add up to the first part if second order were exact.", "Orbital moments are means over a site's atoms, projected on orthogonalised (Löwdin) atomic orbitals, in second variation, and positive where parallel to the atom's spin.", "The dipolar part is summed over the spin density of the run without spin–orbit coupling. It leaves out each atom's field on itself, taking an atom to be all the points that lie nearest to it.", "In its projected form, r²SCAN sees the spin density only along the direction that is being tested, so a tilt of the spins away from that direction has no exchange field.", "The finest k-mesh has 3,920 points. The directions' energies are summed on it by tetrahedra, which have no smearing but converge more slowly with the k-mesh. The density, the spin and orbital moments and the elements' shares have a Gaussian smearing of 0.1 eV. The PAW data and the cutoff, of 528 eV, are the defaults of the DFT code."]}, "run_times": {"this_property": ["r²SCAN single point (8 atoms, 490 k-points, spin-polarised): 32 s on 4 vCPUs (Intel Xeon).", "NumPy and SciPy, dipolar sum over the spin density: 4 s on 4 vCPUs (Intel Xeon).", "r²SCAN single point with force-theorem magnetic anisotropy, continued from the converged state (8 atoms, 490 k-points, 3,920-point k-mesh for the non-self-consistent bands, spin-polarised): 6.5 min on 4 vCPUs (Intel Xeon).", "Together these used 28 vCPU-minutes."]}}